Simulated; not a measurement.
{"formula": "CaMoO4", "space_group": "I4_1/a", "property": "an insulator's quasiparticle gap, as photoemission measures it", "method": {"name": "a repeat of G₀W₀, starting from the crystal as relaxed in r²SCAN", "program": "VASP 6.6.1", "settings": {"start": "r²SCAN"}, "as_run": ["G₀W₀ was repeated only on a coarser k-mesh and with the smaller bases, with no estimate of the repeat's own error. The corrections for finer meshes and for the largest basis are our DFT code's in both results, and are unchecked."], "by_quantity": ["band gap, least direct gap: G₀W₀ from r²SCAN"], "the_first_calculation_in_general": "One step of many-body perturbation theory corrects a starting functional's band edges for screened exchange and correlation. Excitons, phonons and spin–orbit coupling, which usually lower absorption edges, are left out. Started from r²SCAN it averaged 0.1 eV above 24 simple solids' measured gaps, and started from HSE06 0.3, scattering by 0.2. From r²SCAN, shallow filled d levels left gaps too narrow, by 1.4 eV in CuCl and 0.5 in ZnO, probably partly because our basis is incomplete. Our DFT code calculates the quasiparticle levels. Our own scripts extrapolate them in plane waves and k-points, interpolate the corrections onto the crystal's denser bands, and for heavy atoms may estimate spin–orbit coupling from its effect in r²SCAN."}, "notes": ["VASP repeated G₀W₀ from r²SCAN on the ground state's structure, with its own PAW files, on 16 k-points. VASP also repeated the runs that extrapolate the basis, up to a cutoff of 165 eV in the screening, on a coarse mesh. The corrections for finer meshes and higher cutoffs are our DFT code's."], "caution": "Some of these results are doubtful; see the notes after them.", "structure": {"origin_choice": 2, "cell": {"a": 5.226, "c": 11.383}, "sites": [["Ca", "4a", 0, 0.25, 0.125], ["Mo", "4b", 0, 0.25, 0.625], ["O", "16f", 0.1506, 0.0075, 0.7097]], "relaxed_in": "r²SCAN", "starting_structure": "a measured one from the Crystallography Open Database"}, "values": {"band_gap_by_G₀W₀_from_r²SCAN_in_eV": 5.68, "least_direct_gap_by_G₀W₀_from_r²SCAN_in_eV": 5.68, "excess_of_the_least_direct_gap_over_the_band_gap_by_G₀W₀_from_r²SCAN_in_eV": 0}, "notes_on_the_results": {"notes": ["Band gap by G₀W₀: 5.68 eV with VASP's runs in place of those of our DFT code, against 5.71 from our DFT code alone.", "G₀W₀ was repeated only on a coarser k-mesh and with the smaller bases, with no estimate of the repeat's own error. The corrections for finer meshes and for the largest basis are our DFT code's in both results, and are unchecked."]}, "run_times": {"this_calculation": ["VASP, G₀W₀@r²SCAN quasiparticle energies with their ground state, 4 runs (12 atoms): from 3.6 min (2×2×2 k-mesh, 432 bands, 105 eV screening cutoff) to 7.2 min (16 k-points, 400 bands, 100 eV screening cutoff) on 16 vCPUs (AMD EPYC), summing to 21 min."]}}